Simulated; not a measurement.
{"formula": "Sr4Au2In5", "space_group": "P2/m", "property": "Mössbauer parameters", "of": {"nucleus": "197Au"}, "method": {"name": "r²SCAN", "program": "dft", "known_error": "Those of linear gold(I) were 11 to 38% too small, and those of square-planar gold(III) up to 1.9 mm/s off, most of all where the measured one is near zero."}, "notes": ["Spin–orbit coupling is left out, which can move the gradients at and beside Au and In. In our tests it moved some heavy elements' by next to nothing, and Bi's in Bi₂Se₃ by over half.", "The line was fitted to shifts from −1.47 to +2.45 mm/s, so one outside that range may be further off."], "structure": {"cell": {"a": 8, "b": 3.963, "c": 10.308, "beta": 94.13}, "sites": [["Sr", "2m", 0.2495, 0, 0.552], ["Sr", "2m", 0.3336, 0, 0.1294], ["Au", "2n", 0.438, 0.5, 0.3634], ["In", "1b", 0, 0.5, 0], ["In", "2n", 0.0557, 0.5, 0.2941], ["In", "2n", 0.3013, 0.5, 0.8361]], "relaxed_in": "r²SCAN", "starting_structure": "a calculated one from the Alexandria database"}, "values": {"sites": {"Au": {"isomer_shift_mm_per_s": null, "quadrupole_splitting_mm_per_s": 3.27, "Vzz_1e21_V_per_m2": 30.6, "asymmetry": 0.21, "Vzz_axis": "along b"}}}, "ground_state": {"method": "r²SCAN", "program": "dft", "energy_above_hull_meV_per_atom": 115, "magnetic_order": "none"}, "notes_on_the_results": {"notes": ["The parameters are for atoms at rest. Velocities are for the γ ray of 77.3 keV. The splitting has the sign of eQVzz, for the ground level's tabulated quadrupole moment Q of +547 mb (Stone, IAEA, INDC(NDS)-0833, 2021).", "At Au the isomer shift comes out as +5.93 mm/s.", "By Löwdin's projections in the DFT code, Au's d orbitals hold 9.68 electrons, and dxy + dx²−y² − (dxz + dyz)/2 − dz² is −0.01, with z along the axis of Vzz. These counts move charge from anions to cations, so they compare only between sites with like neighbours, and to about 0.03 electron. A positive imbalance makes Vzz more positive, but uneven p orbitals, which aren't counted, often outweigh it.", "The isomer shift is against a source in Pt, from the density at the nucleus by a straight line that is fitted to the measured shifts of 12 sites. It misses those by nearly a fifth of their range, so the shift isn't given as a value."]}, "run_times": {"this_property": ["r²SCAN single point with electric field gradients (11 atoms, 560 k-points): 92 s on 4 vCPUs (Intel Xeon).", "r²SCAN single point with electric field gradients on a coarser k-mesh as a check (11 atoms, 270 k-points): 83 s on 4 vCPUs (Intel Xeon).", "r²SCAN single point (11 atoms, 280 k-points): 29 s on 16 vCPUs (Intel Xeon).", "Together these used 19 vCPU-minutes."]}}